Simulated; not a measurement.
{"pair": "Br–Pb", "atomic_numbers": [35, 82], "series": ["Short-range repulsion between Br and another atom", "Short-range repulsion between Pb and another atom"], "about": "The energy of two neutral atoms as they're pushed together, over that of the separate atoms in the same method. It sets how an ion scatters and slows in plasma etching, sputtering and implantation. Each value is that of the lowest electronic state found with the nuclei at rest. A real collision can be too fast to stay in that state, and can eject electrons, and in a solid the neighbours change the last few eV.", "method": "All-electron calculations in PySCF, spin-unrestricted, with scalar relativity (spin-free X2C), Gaussian nuclei, density fitting and no spin–orbit coupling. The basis is Dyall's uncontracted all-electron triple-zeta one, to which we added even-tempered diffuse functions, and d and f functions in its gaps. It has no counterpoise correction. Of the functionals, r²SCAN is the main one, and only ωB97M-V has a term for dispersion.", "search": "At each distance r²SCAN searched the spins and the numbers of filled σ, π, δ and φ orbitals, in the like double-zeta basis, with real orbitals and the symmetry C2v. It moved one electron at a time, tried the neighbouring distances' configurations and orbitals, and tried opposite spins on the two atoms. The other methods ranked up to twelve of its configurations within 2 eV of its lowest, in that basis. Its own lowest few and each of theirs were then run in the triple-zeta basis, where each method gives its lowest. They all start from r²SCAN's orbitals, so they can miss a state that it puts higher or lacks, as where Hartree–Fock would part the two spins further, or slide into another of the same symmetry. No solution's stability was tested, so one may be a saddle point, and too high. For each free atom, up to eight within 2 eV were run in every method. A d-block atom was also run from every high-spin filling of its s and d orbitals, and of their hybrids. Under about 100 eV, Hartree–Fock then made a like search of its own for the pair, and gives the lower of its two results. MP2 and CCSD(T) weren't run on that search's states.", "correlated_methods": "CCSD(T) is unrestricted MP2 in the triple-zeta basis, plus the difference between CCSD(T) and MP2 in the double-zeta one, without its highest empty orbitals. For the pair it's the lowest over the configurations that are lowest in r²SCAN, ωB97M-V or MP2. A run with an amplitude over 0.6 has broken down, and isn't counted, for the pair or for an atom. CCSD(T) also needs the same Hartree–Fock determinant in both bases. So under 100 eV it isn't given where a jump in the difference between their MP2 correlation energies suggests otherwise, as at about 0.2% of points. MP2 and CCSD(T) correlate the outer 21 of the 117 electrons, and are given only at distances where a gap still lies between those and the rest. In MP2 tests of four heavy pairs that freeze shallow shells, that raised the repulsion by up to 4% at 20 to 110 eV, and by up to 16% at a few eV.", "formulas": "ZBL, Kr–C and Molière aren't calculations of this pair. They're the general screened Coulomb formulas that simulators of sputtering and implantation use, with the last two on Firsov's screening length, as in SDTrimSP's manual (Mutzke et al., report IPP 2019-02).", "numerical_checks": "A sample of 89 pairs was searched again, about twice as widely. Atoms with open d shells are the hardest to search, and there is one such atom in 39 of those pairs, and two in 14. Of the sample's 1845 distances, the second search was over 0.05 eV lower at 5 (at worst by 0.08 eV, for Mg–La at 2.2 Å, or 4% of its energy of 2.11 eV), and the first at 4 (at worst by 0.12 eV, for Br–Zr at 2 Å, or 7.1% of its energy of -1.67 eV). At 24 test geometries of 12 pairs, a much finer grid, exact integrals on the same density, and dropping fewer nearly dependent functions each moved r²SCAN's repulsion by at most 0.004 eV, and at most 0.7%.", "lab_check": "This sort of pair hasn't been checked against measurements, which we have only for pairs of noble gases. Pairs of noble gases missed our check against 26 curves of 14 pairs, which were fitted to the scattering of fast beams between 1954 and 1974, and mostly come from one review (Leonas, Sov. Phys. Usp. 15, 266 (1973)). At the middles of those curves, from 0.4 to 78 eV, r²SCAN's closest approach is off by a mean 5.4% (the mark was 5%, the signed mean is +3.7% and the worst 13%), CCSD(T)'s by 5.4% and the ZBL formula's by 9.7%. In its changes between pairs, of a mean 0.61 Å, r²SCAN is off by 21% (the mark was a third), with the right sign in 219 of the 222 over 0.1 Å.", "doubts": ["All the methods lack spin–orbit coupling, which is strong in Pb. In rough tests of six pairs with W, Pt, Pb or Bi (smeared r²SCAN without spin, in the double-zeta basis), it raised the repulsion by 8 to 48% at 2 to 5 eV, and moved it by up to 5% near 35 eV, and by at most 0.6% over 200 eV. So the last few eV are probably too low, and the free atom's spin needn't be the real one's."], "free_atoms_in_r²SCAN": {"Br": {"spin": 1, "highest_filled_level_eV": -7.75}, "Pb": {"spin": 2, "highest_filled_level_eV": -4.2}}, "energies_eV": [{"distance_Å": 0.35, "r²SCAN": 9822.3, "LDA": 9797.6, "PBE0": 9816.2, "ωB97M-V": 9821.5, "Hartree–Fock": 9836.5, "ZBL": 10618.9, "Kr–C": 9502.0, "Molière": 10872.4}, {"distance_Å": 0.4, "r²SCAN": 6790.6, "LDA": 6770.1, "PBE0": 6786.1, "ωB97M-V": 6790.6, "Hartree–Fock": 6803.3, "ZBL": 7301.8, "Kr–C": 6468.4, "Molière": 7742.7}, {"distance_Å": 0.45, "r²SCAN": 4789.6, "LDA": 4772.1, "PBE0": 4785.7, "ωB97M-V": 4789.6, "Hartree–Fock": 4801.3, "ZBL": 5163.5, "Kr–C": 4523.3, "Molière": 5629.5}, {"distance_Å": 0.5, "r²SCAN": 3413.6, "LDA": 3399.4, "PBE0": 3410.3, "ωB97M-V": 3413.6, "Hartree–Fock": 3420.6, "MP2": 3416.0, "CCSD(T)": 3416.7, "ZBL": 3735.0, "Kr–C": 3234.2, "Molière": 4156.0}, {"distance_Å": 0.6, "r²SCAN": 1844.8, "LDA": 1834.7, "PBE0": 1842.8, "ωB97M-V": 1845.0, "Hartree–Fock": 1850.1, "MP2": 1845.8, "CCSD(T)": 1846.4, "ZBL": 2059.9, "Kr–C": 1743.1, "Molière": 2339.9}, {"distance_Å": 0.7, "r²SCAN": 1078.5, "LDA": 1070.6, "PBE0": 1077.3, "ωB97M-V": 1078.9, "Hartree–Fock": 1084.4, "MP2": 1080.2, "CCSD(T)": 1080.9, "ZBL": 1197.6, "Kr–C": 990.8, "Molière": 1358.0}, {"distance_Å": 0.8, "r²SCAN": 655.9, "LDA": 649.3, "PBE0": 655.0, "ωB97M-V": 656.2, "Hartree–Fock": 661.5, "MP2": 657.7, "CCSD(T)": 658.4, "ZBL": 724.2, "Kr–C": 585.0, "Molière": 805.1}, {"distance_Å": 0.9, "r²SCAN": 404.8, "LDA": 399.6, "PBE0": 404.2, "ωB97M-V": 405.2, "Hartree–Fock": 409.5, "MP2": 406.1, "CCSD(T)": 406.8, "ZBL": 451.8, "Kr–C": 355.0, "Molière": 485.0}, {"distance_Å": 1.0, "r²SCAN": 254.2, "LDA": 250.0, "PBE0": 253.7, "ωB97M-V": 254.5, "Hartree–Fock": 258.0, "MP2": 254.9, "CCSD(T)": 255.6, "ZBL": 289.4, "Kr–C": 219.8, "Molière": 295.8}, {"distance_Å": 1.1, "r²SCAN": 163.2, "LDA": 159.7, "PBE0": 162.8, "ωB97M-V": 163.4, "Hartree–Fock": 166.5, "MP2": 163.5, "CCSD(T)": 164.1, "ZBL": 189.7, "Kr–C": 138.1, "Molière": 182.3}, {"distance_Å": 1.2, "r²SCAN": 106.8, "LDA": 103.8, "PBE0": 106.5, "ωB97M-V": 107.0, "Hartree–Fock": 109.8, "MP2": 106.9, "CCSD(T)": 107.5, "ZBL": 126.9, "Kr–C": 87.83, "Molière": 113.2}, {"distance_Å": 1.3, "r²SCAN": 70.64, "LDA": 68.09, "PBE0": 70.46, "ωB97M-V": 70.82, "Hartree–Fock": 73.46, "MP2": 70.73, "CCSD(T)": 71.3, "ZBL": 86.53, "Kr–C": 56.34, "Molière": 70.84}, {"distance_Å": 1.4, "r²SCAN": 46.78, "LDA": 44.56, "PBE0": 46.65, "ωB97M-V": 46.94, "Hartree–Fock": 49.43, "MP2": 46.85, "CCSD(T)": 47.38, "ZBL": 60.0, "Kr–C": 36.41, "Molière": 44.58}, {"distance_Å": 1.5, "r²SCAN": 30.66, "LDA": 28.72, "PBE0": 30.56, "ωB97M-V": 30.8, "Hartree–Fock": 33.11, "MP2": 30.72, "CCSD(T)": 31.2, "ZBL": 42.25, "Kr–C": 23.66, "Molière": 28.2}, {"distance_Å": 1.6, "r²SCAN": 19.61, "LDA": 17.91, "PBE0": 19.54, "ωB97M-V": 19.74, "Hartree–Fock": 21.87, "MP2": 19.66, "CCSD(T)": 20.09, "ZBL": 30.17, "Kr–C": 15.46, "Molière": 17.92}, {"distance_Å": 1.8, "r²SCAN": 6.712, "LDA": 5.399, "PBE0": 6.7, "ωB97M-V": 6.827, "Hartree–Fock": 8.626, "MP2": 6.775, "CCSD(T)": 7.103, "ZBL": 15.95, "Kr–C": 6.676, "Molière": 7.317}, {"distance_Å": 2.0, "r²SCAN": 0.606, "LDA": -0.441, "PBE0": 0.63, "ωB97M-V": 0.725, "Hartree–Fock": 2.281, "MP2": 0.69, "CCSD(T)": 0.935, "ZBL": 8.761, "Kr–C": 2.921, "Molière": 3.025}, {"distance_Å": 2.2, "r²SCAN": -2.158, "LDA": -3.023, "PBE0": -2.106, "ωB97M-V": -2.022, "Hartree–Fock": -0.63, "MP2": -2.045, "CCSD(T)": -1.861, "ZBL": 4.957, "Kr–C": 1.291, "Molière": 1.263}, {"distance_Å": 2.4, "r²SCAN": -3.253, "LDA": -3.994, "PBE0": -3.181, "ωB97M-V": -3.096, "Hartree–Fock": -1.819, "MP2": -3.111, "CCSD(T)": -2.974, "ZBL": 2.867, "Kr–C": 0.576, "Molière": 0.532}], "closest_approach": {"about": "The turning point of a head-on collision with that energy in the centre-of-mass frame, by interpolating each method's energies.", "values": [{"energy_eV": 1, "distance_Å": {"r²SCAN": 1.981, "LDA": 1.933, "PBE0": 1.982, "ωB97M-V": 1.986, "Hartree–Fock": 2.069, "MP2": 1.985, "CCSD(T)": 1.997, "ZBL": 2.801, "Kr–C": 2.263, "Molière": 2.254}, "formulas'_errors_in_%_of_r²SCAN's_distance": {"ZBL": 41.4, "Kr–C": 14.3, "Molière": 13.8}, "of_the_methods_but_Hartree–Fock": {"spread_in_%_of_r²SCAN's_distance": 3.2, "against_ZBL": "all stop the atoms closer together"}}, {"energy_eV": 3, "distance_Å": {"r²SCAN": 1.902, "LDA": 1.865, "PBE0": 1.902, "ωB97M-V": 1.906, "Hartree–Fock": 1.968, "MP2": 1.905, "CCSD(T)": 1.914, "ZBL": 2.383, "Kr–C": 1.993, "Molière": 2.002}, "formulas'_errors_in_%_of_r²SCAN's_distance": {"ZBL": 25.3, "Kr–C": 4.8, "Molière": 5.2}, "of_the_methods_but_Hartree–Fock": {"spread_in_%_of_r²SCAN's_distance": 2.6, "against_ZBL": "all stop the atoms closer together"}}, {"energy_eV": 10, "distance_Å": {"r²SCAN": 1.733, "LDA": 1.708, "PBE0": 1.732, "ωB97M-V": 1.735, "Hartree–Fock": 1.771, "MP2": 1.734, "CCSD(T)": 1.74, "ZBL": 1.955, "Kr–C": 1.703, "Molière": 1.73}, "formulas'_errors_in_%_of_r²SCAN's_distance": {"ZBL": 12.8, "Kr–C": -1.7, "Molière": -0.2}, "of_the_methods_but_Hartree–Fock": {"spread_in_%_of_r²SCAN's_distance": 1.9, "against_ZBL": "all stop the atoms closer together"}}, {"energy_eV": 30, "distance_Å": {"r²SCAN": 1.505, "LDA": 1.49, "PBE0": 1.504, "ωB97M-V": 1.506, "Hartree–Fock": 1.524, "MP2": 1.505, "CCSD(T)": 1.509, "ZBL": 1.602, "Kr–C": 1.445, "Molière": 1.486}, "formulas'_errors_in_%_of_r²SCAN's_distance": {"ZBL": 6.4, "Kr–C": -4.0, "Molière": -1.2}, "of_the_methods_but_Hartree–Fock": {"spread_in_%_of_r²SCAN's_distance": 1.3, "against_ZBL": "all stop the atoms closer together"}}, {"energy_eV": 100, "distance_Å": {"r²SCAN": 1.216, "LDA": 1.209, "PBE0": 1.215, "ωB97M-V": 1.216, "Hartree–Fock": 1.223, "MP2": 1.216, "CCSD(T)": 1.217, "ZBL": 1.262, "Kr–C": 1.171, "Molière": 1.226}, "formulas'_errors_in_%_of_r²SCAN's_distance": {"ZBL": 3.8, "Kr–C": -3.7, "Molière": 0.9}, "of_the_methods_but_Hartree–Fock": {"spread_in_%_of_r²SCAN's_distance": 0.7, "against_ZBL": "all stop the atoms closer together"}}, {"energy_eV": 300, "distance_Å": {"r²SCAN": 0.964, "LDA": 0.961, "PBE0": 0.964, "ωB97M-V": 0.964, "Hartree–Fock": 0.967, "MP2": 0.965, "CCSD(T)": 0.965, "ZBL": 0.992, "Kr–C": 0.935, "Molière": 0.997}, "formulas'_errors_in_%_of_r²SCAN's_distance": {"ZBL": 2.9, "Kr–C": -3.0, "Molière": 3.4}, "of_the_methods_but_Hartree–Fock": {"spread_in_%_of_r²SCAN's_distance": 0.5, "against_ZBL": "all stop the atoms closer together"}}, {"energy_eV": 1000, "distance_Å": {"r²SCAN": 0.715, "LDA": 0.713, "PBE0": 0.715, "ωB97M-V": 0.715, "Hartree–Fock": 0.716, "MP2": 0.715, "CCSD(T)": 0.715, "ZBL": 0.735, "Kr–C": 0.698, "Molière": 0.758}, "formulas'_errors_in_%_of_r²SCAN's_distance": {"ZBL": 2.8, "Kr–C": -2.3, "Molière": 6.1}, "of_the_methods_but_Hartree–Fock": {"spread_in_%_of_r²SCAN's_distance": 0.3, "against_ZBL": "all stop the atoms closer together"}}, {"energy_eV": 3000, "distance_Å": {"r²SCAN": 0.52, "LDA": 0.519, "PBE0": 0.52, "ωB97M-V": 0.52, "Hartree–Fock": 0.52, "MP2": 0.52, "CCSD(T)": 0.52, "ZBL": 0.536, "Kr–C": 0.512, "Molière": 0.556}, "formulas'_errors_in_%_of_r²SCAN's_distance": {"ZBL": 3.0, "Kr–C": -1.6, "Molière": 6.9}, "of_the_methods_but_Hartree–Fock": {"spread_in_%_of_r²SCAN's_distance": 0.1, "against_ZBL": "all stop the atoms closer together"}}]}, "momentum_transfer_cross_section": {"about": "The classical scattering integral of 1 − cos θ over the impact area, at that energy in the centre-of-mass frame, by our own quadrature. A calculated curve counts only where it's positive, so the pair's attraction is left out. The nuclear stopping is the energy that the moving atom loses to one at rest, integrated over the impact area, and so is that area times half its loss in a head-on collision. It's for the elements' mean masses, and leaves out electronic stopping.", "values": [{"energy_eV": 100, "area_Å²": {"r²SCAN": 5.37, "LDA": 5.3, "PBE0": 5.36, "ωB97M-V": 5.37, "Hartree–Fock": 5.44, "MP2": 5.37, "CCSD(T)": 5.39, "ZBL": 5.76, "Kr–C": 4.89, "Molière": 5.29}, "formulas'_errors_in_%_of_r²SCAN's_area": {"ZBL": 7.3, "Kr–C": -8.9, "Molière": -1.4}, "nuclear_stopping": {"Br on Pb": {"energy_in_the_laboratory_eV": 139, "eV_Å²": {"r²SCAN": 299.0, "ZBL": 320.0}}, "Pb on Br": {"energy_in_the_laboratory_eV": 359, "eV_Å²": {"r²SCAN": 775.0, "ZBL": 831.0}}}}, {"energy_eV": 300, "area_Å²": {"r²SCAN": 3.43, "LDA": 3.41, "PBE0": 3.43, "ωB97M-V": 3.43, "Hartree–Fock": 3.45, "MP2": 3.43, "CCSD(T)": 3.44, "ZBL": 3.62, "Kr–C": 3.2, "Molière": 3.59}, "formulas'_errors_in_%_of_r²SCAN's_area": {"ZBL": 5.6, "Kr–C": -6.9, "Molière": 4.5}, "nuclear_stopping": {"Br on Pb": {"energy_in_the_laboratory_eV": 416, "eV_Å²": {"r²SCAN": 573.0, "ZBL": 605.0}}, "Pb on Br": {"energy_in_the_laboratory_eV": 1078, "eV_Å²": {"r²SCAN": 1490.0, "ZBL": 1570.0}}}}, {"energy_eV": 1000, "area_Å²": {"r²SCAN": 1.95, "LDA": 1.95, "PBE0": 1.95, "ωB97M-V": 1.96, "Hartree–Fock": 1.96, "MP2": 1.96, "CCSD(T)": 1.96, "ZBL": 2.05, "Kr–C": 1.85, "Molière": 2.15}, "formulas'_errors_in_%_of_r²SCAN's_area": {"ZBL": 5.0, "Kr–C": -5.5, "Molière": 10.2}, "nuclear_stopping": {"Br on Pb": {"energy_in_the_laboratory_eV": 1386, "eV_Å²": {"r²SCAN": 1090.0, "ZBL": 1140.0}}, "Pb on Br": {"energy_in_the_laboratory_eV": 3593, "eV_Å²": {"r²SCAN": 2820.0, "ZBL": 2960.0}}}}, {"energy_eV": 3000, "area_Å²": {"r²SCAN": 1.07, "LDA": 1.06, "PBE0": 1.06, "ωB97M-V": 1.07, "Hartree–Fock": 1.07, "MP2": 1.07, "CCSD(T)": 1.07, "ZBL": 1.13, "Kr–C": 1.03, "Molière": 1.22}, "formulas'_errors_in_%_of_r²SCAN's_area": {"ZBL": 6.2, "Kr–C": -3.5, "Molière": 14.6}, "nuclear_stopping": {"Br on Pb": {"energy_in_the_laboratory_eV": 4157, "eV_Å²": {"r²SCAN": 1780.0, "ZBL": 1890.0}}, "Pb on Br": {"energy_in_the_laboratory_eV": 10779, "eV_Å²": {"r²SCAN": 4610.0, "ZBL": 4900.0}}}}]}, "electronic_states": {"about": "In r²SCAN. The screening is the energy as a share of the bare nuclei's repulsion. The spin is the excess of electrons with one spin over those with the other, or 2S. Where S² is well over S(S + 1), the determinant mixes several spin states, and its spin needn't be the true ground state's. Other methods' spins are given where their lowest configuration's differs. A dipole is positive if the second atom's end is. The next configuration's energy is over the lowest's, and is given only where one that was run lies within 1 eV. It has to differ in its numbers of σ, π, δ or φ electrons, or of doubly filled orbitals.", "values": [{"distance_Å": 0.35, "screening": 0.0832, "electrons": "40 σ, 48 π, 21 δ, 8 φ", "spin": 1, "S²": 0.75, "highest_filled_level_eV": -4.49, "dipole_D": -3.38, "next_configuration_eV": 0.54, "starts_tried": 20}, {"distance_Å": 0.4, "screening": 0.0657, "electrons": "41 σ, 48 π, 21 δ, 7 φ", "spin": 3, "S²": 3.77, "highest_filled_level_eV": -2.98, "dipole_D": -2.01, "spin_in_other_methods": {"Hartree–Fock": 5}, "next_configuration_eV": 0.4, "starts_tried": 22}, {"distance_Å": 0.45, "screening": 0.0522, "electrons": "42 σ, 48 π, 22 δ, 5 φ", "spin": 3, "S²": 3.77, "highest_filled_level_eV": -3.0, "dipole_D": 1.61, "next_configuration_eV": 0.28, "starts_tried": 22}, {"distance_Å": 0.5, "screening": 0.0413, "electrons": "42 σ, 49 π, 22 δ, 4 φ", "spin": 3, "S²": 3.79, "highest_filled_level_eV": -2.97, "dipole_D": 2.68, "next_configuration_eV": 0.04, "starts_tried": 26}, {"distance_Å": 0.6, "screening": 0.0268, "electrons": "43 σ, 50 π, 20 δ, 4 φ", "spin": 3, "S²": 3.76, "highest_filled_level_eV": -3.28, "dipole_D": -0.94, "next_configuration_eV": 0.18, "starts_tried": 25}, {"distance_Å": 0.7, "screening": 0.0183, "electrons": "43 σ, 50 π, 20 δ, 4 φ", "spin": 3, "S²": 3.76, "highest_filled_level_eV": -2.77, "dipole_D": -2.68, "spin_in_other_methods": {"ωB97M-V": 1, "CCSD(T)": 1}, "next_configuration_eV": 0.24, "starts_tried": 21}, {"distance_Å": 0.8, "screening": 0.0127, "electrons": "44 σ, 49 π, 20 δ, 4 φ", "spin": 1, "S²": 0.77, "highest_filled_level_eV": -2.5, "dipole_D": -3.27, "next_configuration_eV": 0.31, "starts_tried": 18}, {"distance_Å": 0.9, "screening": 0.00882, "electrons": "44 σ, 49 π, 20 δ, 4 φ", "spin": 1, "S²": 0.77, "highest_filled_level_eV": -2.38, "dipole_D": -2.69, "next_configuration_eV": 0.9, "starts_tried": 14}, {"distance_Å": 1.0, "screening": 0.00615, "electrons": "44 σ, 49 π, 20 δ, 4 φ", "spin": 1, "S²": 0.76, "highest_filled_level_eV": -2.41, "dipole_D": -2.41, "starts_tried": 13}, {"distance_Å": 1.1, "screening": 0.00434, "electrons": "44 σ, 49 π, 20 δ, 4 φ", "spin": 1, "S²": 0.76, "highest_filled_level_eV": -2.51, "dipole_D": -2.33, "starts_tried": 12}, {"distance_Å": 1.2, "screening": 0.0031, "electrons": "44 σ, 49 π, 20 δ, 4 φ", "spin": 1, "S²": 0.76, "highest_filled_level_eV": -2.63, "dipole_D": -2.36, "starts_tried": 10}, {"distance_Å": 1.3, "screening": 0.00222, "electrons": "44 σ, 49 π, 20 δ, 4 φ", "spin": 1, "S²": 0.76, "highest_filled_level_eV": -2.73, "dipole_D": -2.42, "starts_tried": 10}, {"distance_Å": 1.4, "screening": 0.00158, "electrons": "44 σ, 49 π, 20 δ, 4 φ", "spin": 1, "S²": 0.76, "highest_filled_level_eV": -2.82, "dipole_D": -2.44, "starts_tried": 9}, {"distance_Å": 1.5, "screening": 0.00111, "electrons": "44 σ, 49 π, 20 δ, 4 φ", "spin": 1, "S²": 0.76, "highest_filled_level_eV": -2.89, "dipole_D": -2.36, "starts_tried": 9}, {"distance_Å": 1.6, "screening": 0.000759, "electrons": "44 σ, 49 π, 20 δ, 4 φ", "spin": 1, "S²": 0.76, "highest_filled_level_eV": -2.97, "dipole_D": -2.17, "starts_tried": 9}, {"distance_Å": 1.8, "screening": 0.000292, "electrons": "44 σ, 49 π, 20 δ, 4 φ", "spin": 1, "S²": 0.76, "highest_filled_level_eV": -3.15, "dipole_D": -1.45, "starts_tried": 6}, {"distance_Å": 2.0, "screening": 2.93e-05, "electrons": "44 σ, 49 π, 20 δ, 4 φ", "spin": 1, "S²": 0.75, "highest_filled_level_eV": -3.38, "dipole_D": -0.42, "starts_tried": 6}, {"distance_Å": 2.2, "screening": -0.000115, "electrons": "44 σ, 49 π, 20 δ, 4 φ", "spin": 1, "S²": 0.75, "highest_filled_level_eV": -3.66, "dipole_D": 0.78, "starts_tried": 6}, {"distance_Å": 2.4, "screening": -0.000189, "electrons": "44 σ, 49 π, 20 δ, 4 φ", "spin": 1, "S²": 0.75, "highest_filled_level_eV": -3.95, "dipole_D": 2.02, "starts_tried": 6}]}, "convergence_with_the_basis": [{"distance_Å": 0.5, "r²SCAN_eV": {"double_zeta": 3444.8, "triple_zeta": 3413.6, "quadruple_zeta": 3409.8}, "triple_over_quadruple_in_%": 0.1}, {"distance_Å": 1.0, "r²SCAN_eV": {"double_zeta": 256.7, "triple_zeta": 254.2, "quadruple_zeta": 253.3}, "triple_over_quadruple_in_%": 0.4}, {"distance_Å": 1.5, "r²SCAN_eV": {"double_zeta": 31.08, "triple_zeta": 30.66, "quadruple_zeta": 30.53}, "triple_over_quadruple_in_%": 0.4}, {"distance_Å": 1.8, "r²SCAN_eV": {"double_zeta": 6.826, "triple_zeta": 6.712, "quadruple_zeta": 6.659}, "triple_over_quadruple_in_%": 0.8}], "against_VASP": {"about": "How close VASP's PAW files can come. These are other runs than those above: r²SCAN without spin and with Fermi smearing of 0.3 eV, for the pair and its atoms, so that both codes treat spin and occupations alike. The values are free energies. VASP had its PBE-made files, a cubic box of 11 Å and the stated cutoff. Its error is against PySCF with all electrons, and includes those of its frozen cores, its overlapping spheres, its cutoff and its box, and that of PySCF's basis. The box's reached 3.5% in tests with Cs, at 3 eV. VASP's error is given as a percentage only where the all-electron repulsion is over 3 eV. A null is a run that didn't converge or finish, as VASP's may not where its spheres overlap far.", "values": [{"distance_Å": 1.1, "all_electrons_eV": 163.2, "VASP_eV": {"Br and Pb at 400 eV": 132.1, "Br and Pb_d at 400 eV": 154.7, "Br_GW and Pb_sv_GW at 900 eV": 134.8}, "error_in_%": {"Br and Pb at 400 eV": -19.1, "Br and Pb_d at 400 eV": -5.2, "Br_GW and Pb_sv_GW at 900 eV": -17.4}}, {"distance_Å": 1.2, "all_electrons_eV": 106.8, "VASP_eV": {"Br and Pb at 400 eV": 101.0, "Br and Pb_d at 400 eV": 108.5, "Br_GW and Pb_sv_GW at 900 eV": 93.78}, "error_in_%": {"Br and Pb at 400 eV": -5.4, "Br and Pb_d at 400 eV": 1.6, "Br_GW and Pb_sv_GW at 900 eV": -12.2}}, {"distance_Å": 1.3, "all_electrons_eV": 70.69, "VASP_eV": {"Br and Pb at 400 eV": 75.15, "Br and Pb_d at 400 eV": 74.28, "Br_GW and Pb_sv_GW at 900 eV": 65.37}, "error_in_%": {"Br and Pb at 400 eV": 6.3, "Br and Pb_d at 400 eV": 5.1, "Br_GW and Pb_sv_GW at 900 eV": -7.5}}, {"distance_Å": 1.4, "all_electrons_eV": 46.84, "VASP_eV": {"Br and Pb at 400 eV": 53.85, "Br and Pb_d at 400 eV": 49.34, "Br_GW and Pb_sv_GW at 900 eV": 45.06}, "error_in_%": {"Br and Pb at 400 eV": 15.0, "Br and Pb_d at 400 eV": 5.3, "Br_GW and Pb_sv_GW at 900 eV": -3.8}}, {"distance_Å": 1.5, "all_electrons_eV": 30.72, "VASP_eV": {"Br and Pb at 400 eV": 36.93, "Br and Pb_d at 400 eV": 31.88, "Br_GW and Pb_sv_GW at 900 eV": 30.33}, "error_in_%": {"Br and Pb at 400 eV": 20.2, "Br and Pb_d at 400 eV": 3.8, "Br_GW and Pb_sv_GW at 900 eV": -1.3}}, {"distance_Å": 1.6, "all_electrons_eV": 19.67, "VASP_eV": {"Br and Pb at 400 eV": 24.14, "Br and Pb_d at 400 eV": 20.05, "Br_GW and Pb_sv_GW at 900 eV": 19.69}, "error_in_%": {"Br and Pb at 400 eV": 22.7, "Br and Pb_d at 400 eV": 1.9, "Br_GW and Pb_sv_GW at 900 eV": 0.1}}, {"distance_Å": 1.8, "all_electrons_eV": 6.783, "VASP_eV": {"Br and Pb at 400 eV": 8.47, "Br and Pb_d at 400 eV": 6.782, "Br_GW and Pb_sv_GW at 900 eV": 6.819}, "error_in_%": {"Br and Pb at 400 eV": 24.9, "Br and Pb_d at 400 eV": 0.0, "Br_GW and Pb_sv_GW at 900 eV": 0.5}}, {"distance_Å": 2.0, "all_electrons_eV": 0.69, "VASP_eV": {"Br and Pb at 400 eV": 1.218, "Br and Pb_d at 400 eV": 0.681, "Br_GW and Pb_sv_GW at 900 eV": 0.681}}, {"distance_Å": 2.2, "all_electrons_eV": -2.058, "VASP_eV": {"Br and Pb at 400 eV": -1.913, "Br and Pb_d at 400 eV": -2.064, "Br_GW and Pb_sv_GW at 900 eV": -2.076}}, {"distance_Å": 2.4, "all_electrons_eV": -3.137, "VASP_eV": {"Br and Pb at 400 eV": -3.123, "Br and Pb_d at 400 eV": -3.145, "Br_GW and Pb_sv_GW at 900 eV": -3.158}}]}, "run_times": ["a free atom's levels in PySCF, in r²SCAN and then Hartree–Fock, to choose its frozen core, 2 runs (1 atoms): 5 to 9 s each on 16 vCPUs (AMD EPYC).", "all-electron runs of a free atom in PySCF: a search of its configurations in r²SCAN, and then LDA, PBE0, ωB97M-V, Hartree–Fock, MP2 and CCSD(T), 2 runs (1 atoms): 47 to 84 s each on 16 vCPUs (AMD EPYC).", "all-electron runs of the pair at each distance in PySCF: a search of its configurations in r²SCAN, and then LDA, PBE0, ωB97M-V, Hartree–Fock, MP2 and CCSD(T) (2 atoms): 5,074 s on 32 vCPUs (AMD EPYC).", "a search of the pair's configurations, in all-electron Hartree–Fock in PySCF (2 atoms): 1,004 s on 32 vCPUs (AMD EPYC).", "all-electron r²SCAN single points without spin in PySCF, of the pair and its atoms (2 atoms): 239 s on 16 vCPUs (AMD EPYC)."]}